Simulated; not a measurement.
{"formula": "TiNiAu", "space_group": "I4mm", "property": "plasma frequency and Fermi velocity", "method": {"name": "r²SCAN", "program": "The DFT code and BoltzTraP2 26.3.1", "known_error": "In our tests on 28 metals, its plasma frequencies missed the measured ones by 13% in the median and were mostly too high, most of all in the magnets Fe and FeSn, at 1.7 and 2.6 times the measured."}, "notes": ["BoltzTraP2 interpolated the bands from 387 irreducible k-points. The sums over the Fermi surface are at 300 K, without spin–orbit coupling. The plasma frequency is Drude's, unscreened. All electrons are taken to have one mean free path λ, which isn't calculated. Correlations that make electrons heavier are left out."], "values": {"plasma_frequency_eV": 3.85, "rms_fermi_velocity_1e5_m_per_s": 4.49, "resistivity_times_mean_free_path_1e-16_ohm_m2": 15.8, "lowest_plasma_frequency_eV": 2.69, "highest_plasma_frequency_eV": 4.31, "resistivity_times_mean_free_path_along_best_axis_1e-16_ohm_m2": 13.4, "resistivity_times_mean_free_path_along_worst_axis_1e-16_ohm_m2": 24.6}, "structure": {"cell": {"a": 3.214, "c": 8.396}, "sites": [["Ti", "2a", 0, 0, 0], ["Ni", "2a", 0, 0, 0.3594], ["Au", "2a", 0, 0, 0.6807]], "relaxed_in": "r²SCAN", "starting_structure": "a calculated one, made by putting other elements into a structure from the Materials Project or the Crystallography Open Database and relaxing it with the learned potential PET-OMat"}, "ground_state": {"method": "r²SCAN", "program": "dft", "energy_above_hull_meV_per_atom": 10, "magnetic_order": "none"}, "notes_on_the_results": {"notes": ["The plasma frequency is 4.31 eV in the ab plane and 2.69 along c, with a root mean square of 3.85. On their own k-mesh, these sums have 0.41 states per eV and atom at the Fermi level.", "The resistivity times λ is 13.4 × 10⁻¹⁶ Ω m² in the ab plane and 24.6 along c, with a harmonic mean of 15.8."]}, "run_times": {"this_property": ["r²SCAN single point with band energies, 3 runs (3 atoms, 972 k-points): from 13 s (bands at 153 k-points) to 18 s (bands at 387 k-points) on 4 vCPUs (AMD EPYC), summing to 48 s.", "BoltzTraP2, band interpolation and Boltzmann transport, 2 runs (3 atoms, 2 bands): 3 s (153 irreducible k-points) and 4 s (387 irreducible k-points) on 4 vCPUs (AMD EPYC).", "Together these used 3.7 vCPU-minutes."]}}